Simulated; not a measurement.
{"formula": "Co2TeSe3", "space_group": "C2/m", "property": "band gap", "method": {"name": "HSE06, without phonons or spin–orbit coupling, but for the values that name the coupling", "program": "dft", "known_error": "In our tests HSE06 closed several narrow gaps, of up to 0.3 eV, and an optical one of 0.75 eV. A zero can also be false where the real crystal has a lower symmetry."}, "notes": ["The calculation keeps the crystal's symmetry, so it could miss a gap that needs orbitals or charges to order, or atoms to pair."], "values": {"band_gap_eV": 0.0, "band_gap_with_spin_orbit_eV": 0.0}, "structure": {"cell": {"a": 12.174, "b": 3.525, "c": 12.194, "beta": 119.51}, "sites": [["Co", "4i", 0.2438, 0, 0.1188], ["Co", "4i", 0.2486, 0, 0.614], ["Te", "4i", 0.1152, 0, 0.2286], ["Se", "4i", 0.1451, 0, 0.7384], ["Se", "4i", 0.3686, 0, 0.0201], ["Se", "4i", 0.3722, 0, 0.516]], "relaxed_in": "r²SCAN+rVV10", "starting_structure": "a calculated one from the Alexandria database"}, "ground_state": {"method": "r²SCAN+rVV10", "program": "dft", "energy_above_hull_meV_per_atom": 51, "band_gap_eV": 0.0, "band_gap_with_spin_orbit_eV": 0.0, "magnetic_order": "none"}, "notes_on_the_results": {"notes": ["When HSE06 is made self-consistent with spin–orbit coupling, there is still no gap."]}, "run_times": {"this_property": ["HSE06 single point with band energies (12 atoms, 100 k-points, bands at 13 k-points): 61 s on 16 vCPUs (AMD EPYC).", "HSE06 single point (12 atoms, 100 k-points): 52 s on 16 vCPUs (AMD EPYC).", "r²SCAN+SOC single point with band energies (12 atoms, 135 k-points, with a search for the band edges over many further k-points): 50 s on 16 vCPUs (AMD EPYC).", "HSE06+SOC single point with band energies (12 atoms, 100 k-points, bands at 2 k-points): 5.0 min on 32 vCPUs (AMD EPYC).", "r²SCAN single point (12 atoms, 54 k-points): 23 s on 4 vCPUs (AMD EPYC).", "r²SCAN single point (12 atoms, 384 k-points): 15 s on 16 vCPUs (AMD EPYC).", "r²SCAN single point with band energies (12 atoms, 240 k-points, bands at 283 k-points): 26 s on 16 vCPUs (Intel Xeon).", "Together these used 3.6 vCPU-hours."]}}